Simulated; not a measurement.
{"formula": "BaAg2TiO4", "space_group": "I222", "property": "orbital make-up of the electronic states", "method": {"name": "r²SCAN, with Löwdin's projections of the states", "program": "our DFT code", "known_error": "In our tests on 61 crystals, our DFT code and VASP agreed within 0.05 eV on a centre and 1 point on a share nine times in ten, but another choice of orbitals often changes a share by 10 to 60% of itself, and typically moves a centre by 0.1 eV, or by 0.3 for an early metal's d and 0.7 for a metal's p."}, "notes": ["Our DFT code projects the states on free atoms' orbitals, made orthogonal by Löwdin's method, and our own script averages over energy, so counts and shares are approximate.", "A shell's centre is the mean energy of the middle 80% of its filled states, over all its element's atoms, and its marks are the means around their 10% and 90% points. Its count includes its share of the bonds, so a formally empty shell has one too.", "What a shell has below the lowest energy that is counted, as in the 2s bands of N, O and F, is left out, so its count can be short.", "Energies are from the valence-band top, and states are counted down to −12 eV, or −17 for Ba 5p. A shell may have gaps between its marks, so its centre is a mean and needn't be a level. Weight in a distant band can pull a mark far out, and the centre too.", "The shares of the highest filled and the lowest empty state are means over any states that are degenerate with them. Those within 0.3 eV can differ, since a flatter band nearby can outweigh that state.", "The empty d shell of Ba is projected on for the shares, and not for the counts.", "The d shell of Ba is wide enough to take in part of the neighbours' states, so its weight in the filled states can be too high.", "These states are calculated without spin–orbit coupling, which would split Ba 5p.", "The remaining notes are on the crystal's structure and ground state.", "r²SCAN puts Cu's and Ag's filled d levels too high, so such a compound's gap is typically 0.8 to 1.5 eV too narrow, and can close."], "caution": "Some of these results are doubtful; see the notes after them.", "structure": {"cell": {"a": 5.827, "b": 6.066, "c": 7.119}, "sites": [["Ag", "4i", 0, 0, 0.2919], ["Ba", "2b", 0.5, 0, 0], ["Ti", "2d", 0, 0.5, 0], ["O", "8k", 0.1742, 0.3238, 0.1533]], "relaxed_in": "r²SCAN", "starting_structure": "a calculated one from the Alexandria database"}, "values": {"filled_shells": {"Ag 4d": {"electrons_per_atom": 9.8, "centre_eV": -3.35, "lower_mark_eV": -5.0, "upper_mark_eV": -1.7}, "Ba 5p": {"electrons_per_atom": 5.9, "centre_eV": -12.53, "lower_mark_eV": -12.7, "upper_mark_eV": -11.9}, "Ti 3d": {"electrons_per_atom": 2.1, "centre_eV": -4.08, "lower_mark_eV": -5.4, "upper_mark_eV": -2.0}, "O 2p": {"electrons_per_atom": 5.0, "centre_eV": -3.7, "lower_mark_eV": -5.3, "upper_mark_eV": -1.7}}, "shares_within_0.3_eV_of_the_valence_band_top_percent": {"O 2p": 52, "Ag 4d": 43, "Ti 3d": 1, "the rest": 3}, "shares_within_0.3_eV_of_the_conduction_band_bottom_percent": {"O 2p": 8, "Ag 4d": 8, "Ti 3d": 5, "Ba 5d": 2, "the rest": 78}, "shares_of_the_highest_filled_state_percent": {"O 2p": 55, "Ag 4d": 43, "the rest": 2}, "shares_of_the_lowest_empty_state_percent": {"Ag 4d": 8, "O 2p": 8, "Ti 3d": 3, "Ba 5d": 1, "the rest": 80}}, "ground_state": {"method": "r²SCAN", "program": "our DFT code", "energy_above_hull_meV_per_atom": 102, "magnetic_order": "none"}, "notes_on_the_results": {"notes": ["The highest energy at which Ba 5p holds most of the states is −12.30 eV, and the next band begins 6.45 eV above that.", "The rest of the states lies in shells that aren't named, such as most elements' outer s, or in no orbital, as between the atoms. At the conduction-band bottom it is so large that the named shells are a poor description. Most metals' empty p shells aren't projected on, so their neighbours' counts and shares take in part of that weight."]}, "run_times": {"this_property": ["Our DFT code, r²SCAN single point with density of states, 2 runs (8 atoms, 6×6×6 k-mesh, 13×13×13 k-mesh for the density of states): 22 to 23 s each on 16 vCPUs (AMD EPYC).", "Of these, the runs added for the analysis of the shells (methods run: r²SCAN) used 5.9 vCPU-minutes.", "Of these, the runs added for the analysis of the band edges (methods run: r²SCAN) used 6.1 vCPU-minutes.", "A calculation may also rest on runs that weren't added for it."]}}